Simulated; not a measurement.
{"formula": "Ba2Cu3CmO6", "space_group": "P4/mmm", "property": "relaxed structure and formation energy", "method": {"name": "r²SCAN+U (U = 3 eV on Cu)", "program": "dft", "known_error": "On oxides, oxysalts and halides of mono- and divalent Cu in our tests, each left out of the fit of its elements' energies, it missed measured formation enthalpies by 0.02 eV per atom on average."}, "notes": ["DFT took every step of the relaxation. No distortion of lower symmetry was looked for, except any that an order of spins or orbitals brings, so the crystal may be unstable against one.", "The values with spin–orbit coupling rest on a further run, with no atom moved and the spins started along c. All the others leave it out. With Pa to Cm we haven't tested the coupling's effect on the formation energy against measurement, and it can differ much between functionals and between programs.", "The hull is built from a list of measured and predicted phases of these elements, in the same method. Most of those were relaxed by a learned potential and then loosely by DFT, which in a few left the potential's cell as it was.", "The energies of the metals with a U, and of O₂, F₂ and Cl₂, each have a shift that is fitted to measured formation enthalpies.", "The density takes Cm's mass number as 247.", "A label such as Cu1 counts that element's sites, in the structure's order.", "Our list of phases has no other structure of this formula, so none was compared.", "Nearly all the compounds of Cm from which the hull is built are copies of like elements' compounds, so a missing competing phase is likelier than usual.", "Curium has no stable isotope, so this crystal is radioactive.", "Its gap is called direct or indirect in the zone of the magnetic cell, which is twice as large as the crystal's primitive cell and folds its bands.", "In our tests on ten oxides and oxychlorides of divalent Cu, the gap in r²SCAN with a U missed measured ones by 0.4 eV on average, and was from 1.0 too narrow to 0.4 too wide.", "With spin–orbit coupling a gap in r²SCAN+U is usually too narrow, so it needn't be nearer the real one than the gap without.", "r²SCAN+U can choose the wrong magnetic order, or give one to a crystal that really has none."], "caution": "Some of these results are doubtful; see the notes after them.", "structure": {"cell": {"a": 3.891, "c": 11.904}, "sites": [["Ba", "2g", 0, 0, 0.1922], ["Cu", "1c", 0.5, 0.5, 0], ["Cu", "2h", 0.5, 0.5, 0.3549], ["Cm", "1b", 0, 0, 0.5], ["O", "2h", 0.5, 0.5, 0.1521], ["O", "4i", 0, 0.5, 0.3728]], "relaxed_in": "r²SCAN+U (U = 3 eV on Cu)", "before_relaxation": {"source": "a calculated one, made by putting other elements into a structure from the Materials Project or the Crystallography Open Database, with its cell estimated from like compounds, by learned potentials and a fit to DFT's volumes", "space_group": "P4/mmm", "cell": {"a": 3.856, "c": 12.027}, "sites": [["Ba", "2g", 0, 0, 0.1951], ["Cu", "1c", 0.5, 0.5, 0], ["Cu", "2h", 0.5, 0.5, 0.3625], ["Cm", "1b", 0, 0, 0.5], ["O", "2h", 0.5, 0.5, 0.1487], ["O", "4i", 0, 0.5, 0.3754]]}}, "values": {"formation_energy_eV_per_atom": -2.121, "energy_above_hull_meV_per_atom": 0, "band_gap_eV": 0.57, "gap_is_direct": false, "least_direct_gap_eV": 0.92, "density_g_per_cm3": 7.45, "volume_Å3_per_atom": 15.02, "magnetic_order": "antiferromagnetic", "kind_of_order_is_decided_in_this_method": true, "net_moment_μB_per_formula_unit": 0.0, "formation_energy_with_spin_orbit_eV_per_atom": -2.115, "band_gap_with_spin_orbit_eV": 0.32, "dimensions_of_bonding": 3, "is_polar": false, "nearest_neighbours_Å": {"Cu–O": 1.81, "Cm–O": 2.47, "Ba–O": 2.79}, "neighbours": {"Ba": "8 O (4 at 2.79 and 4 at 2.90 Å)", "Cu1": "2 O at 1.81 Å (180° apart)", "Cu2": "5 O (4 at 1.96 and 1 at 2.41 Å) [CuO₅ square pyramid]", "Cm": "8 O at 2.47 Å [CmO₈ cube]", "O1": "2 Cu at 1.81 and 2.41 Å (180° apart) and 4 Ba at 2.79 Å", "O2": "2 Cu at 1.96 Å (168° apart), 2 Cm at 2.47 Å and 2 Ba at 2.90 Å"}, "shortest_distances_of_other_pairs_Å": {"Cu–Cm": 3.25, "Ba–Cu": 3.36, "Cu–Cu": 3.45, "Ba–Cm": 3.66, "Ba–Ba": 3.89, "Cm–Cm": 3.89}, "lowest_mixture_of_other_formulas": [{"formula": "BaCuCm2O5", "space_group": "P4/mbm", "share_of_atoms": 0.375, "formation_energy_eV_per_atom": -2.87, "structure_is_by_analogy": true}, {"formula": "BaCuO2", "space_group": "Cmcm", "share_of_atoms": 0.333, "formation_energy_eV_per_atom": -1.914, "structure_is_from": "the Materials Project"}, {"formula": "BaCu2O2", "space_group": "I4_1/amd", "share_of_atoms": 0.208, "formation_energy_eV_per_atom": -1.573, "structure_is_from": "the Materials Project"}, {"formula": "CuO", "space_group": "Cccm", "share_of_atoms": 0.083, "formation_energy_eV_per_atom": -0.803, "structure_is_from": "the Materials Project"}], "energy_above_that_mixture_meV_per_atom": -12}, "notes_on_the_results": {"notes": ["One compound that might be among its lowest competing phases, Ba₁₀Cu₁₅Cm₅O₃₃ (structure by analogy, space group P-1, with 63 atoms in its primitive cell), went uncalculated, so the energy above the hull may be too low.", "Through its 8 O, Ba shares faces with 4 Ba, 4 Cu and 1 Cm, and corners with 4 Ba, 4 Cu and 4 Cm. Through its 2 O, Cu1 shares corners with 8 Ba and 2 Cu (Cu–O–Cu 180°). Through its 5 O, Cu2 shares faces with 4 Ba, edges with 4 Cm, and corners with 5 Cu (Cu–O–Cu 168 to 180°). Through its 8 O, Cm shares faces with 2 Ba, edges with 8 Cu and 4 Cm, and corners with 8 Ba.", "The formation energy is relative to bcc Ba, Cu's fitted energy, antiferromagnetic distorted double hcp Cm and O₂'s fitted energy.", "The relaxed crystal is itself among the listed phases, one built by analogy with a form of Ba₂SmCu₃O₆.", "Occupations of the d shells' natural orbitals, out of 1 for each spin, with U = 3 eV on Cu: Cu1, 1.00 × 4, 0.85 in both spins; Cu2, majority 1.00 × 3, 0.98, 0.97 and minority 1.00 × 3, 0.97, 0.43.", "The electrons with a U may settle in several states, and this is the lowest that a search found in this cell.", "Its band edges weren't searched for again with spin–orbit coupling, so its gap with that may be too wide."]}, "run_times": {"relaxation_and_ground_state": ["r²SCAN+U single point, 10 runs (spin-polarised): from 19 s (24 atoms, 16 k-points, light settings) to 80 s (12 atoms, 144 k-points, light settings) on 4 vCPUs, summing to 8.5 min.", "r²SCAN+U single point, 7 runs (spin-polarised): from 22 s (24 atoms, 72 k-points, light settings) to 58 s (12 atoms, 486 k-points) on 16 vCPUs, summing to 4.5 min.", "r²SCAN+U relaxation, 2 runs (spin-polarised): 2.6 min (12 atoms, 196 k-points, 11 steps) and 3.3 min (24 atoms, 64 k-points, 8 steps) on 16 vCPUs (Intel Xeon).", "r²SCAN+U search for the lowest filling of the orbitals (24 atoms, 8 k-points, spin-polarised, light settings): 37 s on 4 vCPUs (Intel Xeon).", "r²SCAN+U single point with band energies, 3 runs (24 atoms, spin-polarised): from 60 s (75 k-points, bands at 11 k-points) to 3.4 min (100 k-points, bands at 59 k-points) on 16 vCPUs (Intel Xeon), summing to 6.8 min.", "r²SCAN+U+SOC single point with band energies (24 atoms, 75 k-points, bands at 11 k-points): 5.5 min on 16 vCPUs (Intel Xeon).", "Together these used 6.7 vCPU-hours."]}}